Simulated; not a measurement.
{"formula": "V2FePtN", "space_group": "P4/mmm", "property": "relaxed structure and formation energy", "method": {"name": "r²SCAN", "program": "dft", "known_error": "On magnetic metals in our tests, it missed measured formation enthalpies by 0.08 eV per atom and volumes by 2% on average. Its competing phases and elements may have used any of our builds. Put on one zero, their energies agreed within 0.13 meV per atom in nine of ten, but about one magnetic run in fifty ended in another state."}, "notes": ["A learned potential took the relaxation's first steps, and DFT finished it. No distortion of lower symmetry was looked for, except any that an order of spins or orbitals brings, so the crystal may be unstable against one.", "The values with spin–orbit coupling rest on a further run, with no atom moved and the spins started along c. All the others leave it out.", "The hull is built from a list of measured and predicted phases of these elements, in the same method. Most of those were relaxed by a learned potential and then loosely by DFT, which in a few left the potential's cell as it was.", "In our tests the cohesive energies of 22 transition metals missed by 0.4 eV per atom on average, and a compound carries its elements' errors in proportion.", "The states at the Fermi level are averaged over about 0.1 eV.", "Our list of phases has no other structure of this formula, so none was compared.", "r²SCAN can give a metal moments that are too large, or that the real one lacks, and can choose the wrong order."], "values": {"formation_energy_eV_per_atom": -0.685, "energy_above_hull_meV_per_atom": 137, "cohesive_energy_eV_per_atom": 5.58, "band_gap_eV": 0.0, "states_at_fermi_level_per_eV_per_atom": 0.74, "unenhanced_sommerfeld_coefficient_mJ_per_K2_per_mol_of_atoms": 1.74, "density_g_per_cm3": 10.2, "volume_Å3_per_atom": 11.94, "magnetic_order": "ferrimagnetic", "kind_of_order_is_decided_in_this_method": true, "net_moment_μB_per_formula_unit": 0.85, "formation_energy_with_spin_orbit_eV_per_atom": -0.683, "band_gap_with_spin_orbit_eV": 0.0, "states_at_fermi_level_with_spin_orbit_per_eV_per_atom": 0.76, "dimensions_of_bonding": 3, "is_polar": false, "nearest_neighbours_Å": {"Fe–N": 1.93, "V–N": 1.97, "V–Pt": 2.76}, "neighbours": {"V": "2 N at 1.97 Å (180° apart), 4 Fe at 2.76 Å, 4 Pt at 2.76 Å and 4 V at 2.78 Å", "Fe": "2 N at 1.93 Å (180° apart), 8 V at 2.76 Å and 4 Pt at 2.78 Å", "Pt": "8 V at 2.76 Å and 4 Fe at 2.78 Å [cuboctahedron]", "N": "2 Fe at 1.93 Å and 4 V at 1.97 Å [NFe₂V₄ octahedron]"}, "shortest_distances_of_other_pairs_Å": {"Fe–Fe": 3.86, "Pt–Pt": 3.86}, "lowest_mixture_of_other_formulas": [{"formula": "VFePt2", "space_group": "Pmmn", "share_of_atoms": 0.373, "formation_energy_eV_per_atom": -0.55, "structure_is_by_analogy": true}, {"formula": "V2N", "space_group": "P-31m", "share_of_atoms": 0.32, "formation_energy_eV_per_atom": -1.094, "structure_is_from": "the Materials Project"}, {"formula": "VN", "space_group": "P-6m2", "share_of_atoms": 0.187, "formation_energy_eV_per_atom": -1.355, "structure_is_from": "the Materials Project"}, {"formula": "Fe8Pt", "space_group": "R-3", "share_of_atoms": 0.12, "formation_energy_eV_per_atom": -0.118, "structure_is_from": "our own calculations"}], "energy_above_that_mixture_meV_per_atom": 137}, "structure": {"cell": {"a": 3.931, "c": 3.863}, "sites": [["V", "2e", 0, 0.5, 0.5], ["Fe", "1a", 0, 0, 0], ["Pt", "1c", 0.5, 0.5, 0], ["N", "1b", 0, 0, 0.5]], "relaxed_in": "r²SCAN", "before_relaxation": {"source": "a calculated one from the Open Quantum Materials Database", "space_group": "P4/mmm", "cell": {"a": 3.922, "c": 3.802}, "sites": [["V", "2e", 0, 0.5, 0.5], ["Fe", "1a", 0, 0, 0], ["Pt", "1c", 0.5, 0.5, 0], ["N", "1b", 0, 0, 0.5]]}}, "notes_on_the_results": {"notes": ["The formation energy is relative to bcc V, ferromagnetic bcc Fe, fcc Pt and N₂ molecules."]}, "run_times": {"relaxation_and_ground_state": ["The learned potential PET-OMat, first guess at the structure, which DFT may not use (5 atoms): 7 s on 4 vCPUs (Intel Xeon).", "r²SCAN single point, 2 runs (5 atoms, spin-polarised): 36 s (588 k-points, light settings) and 50 s (150 k-points) on 4 vCPUs (Intel Xeon).", "r²SCAN relaxation (5 atoms, 640 k-points, spin-polarised, 6 steps): 31 s on 4 vCPUs (Intel Xeon).", "r²SCAN relaxation, 4 runs (spin-polarised): from 6 s (10 atoms, 7×7×7 k-mesh, 5 steps) to 2.2 min (20 atoms, 392 k-points, 7 steps) on 16 vCPUs, summing to 3.1 min.", "r²SCAN single point, 12 runs: from 7 s (5 atoms, 588 k-points, light settings) to 43 s (10 atoms, 9×9×9 k-mesh, spin-polarised) on 4 vCPUs (Intel Xeon), summing to 3.8 min.", "r²SCAN single point, 2 runs (20 atoms, spin-polarised): 14 s (160 k-points, light settings) and 54 s (392 k-points) on 16 vCPUs.", "r²SCAN single point with band energies (5 atoms, 1,458 k-points, bands at 326 k-points, spin-polarised): 6 s on 16 vCPUs (AMD EPYC).", "r²SCAN single point with density of states (5 atoms, 288 k-points, 2,304-point k-mesh for the density of states, spin-polarised): 33 s on 4 vCPUs (Intel Xeon).", "r²SCAN+SOC single point with density of states (5 atoms, 288 k-points, 2,304-point k-mesh for the density of states): 24 s on 16 vCPUs (Intel Xeon).", "Together these used 1.7 vCPU-hours."]}}